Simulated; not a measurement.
{"formula": "V5Cr4Zn", "space_group": "P4/mmm", "property": "Bader charges", "method": {"name": "r²SCAN, with Bader's analysis of the density", "program": "our DFT code", "known_error": "In our tests on over 100 crystals, our DFT code's and VASP's mean charges of an element differed by 0.01 e in the median, and by about 0.3 e at most, in perchlorates, where our DFT code's match a calculation with all the electrons."}, "notes": ["Sites are numbered by element in the order of the structure's list, and are given only where an element's atoms differ by 0.05 e or more.", "A Bader charge is not an oxidation state: in a salt it's usually smaller, and in an alloy it also counts how the atoms share the space.", "Our own script averages the atoms' charges, and gives any maximum of the density on a bond between two like atoms of a non-metal or metalloid to those atoms.", "Electrons between the atoms, as in an electride, count as an atom's unless the density has a maximum there.", "The remaining notes are on the crystal's structure and ground state.", "r²SCAN puts the magnetic metals Cr, Fe and Co too low in energy beside many of their compounds, so one that has been made can seem unstable, most of all where that element is among its competing phases.", "r²SCAN can give a metal moments that are too large, or that the real one lacks, and can choose the wrong order."], "structure": {"cell": {"a": 2.971, "c": 14.677}, "sites": [["V", "1a", 0, 0, 0], ["V", "2g", 0, 0, 0.1994], ["V", "2g", 0, 0, 0.3916], ["Cr", "2h", 0.5, 0.5, 0.0996], ["Cr", "2h", 0.5, 0.5, 0.2999], ["Zn", "1d", 0.5, 0.5, 0.5]], "relaxed_in": "r²SCAN", "starting_structure": "a calculated one from the Alexandria database"}, "values": {"mean_charges_e": {"V": 0.51, "Cr": -0.45, "Zn": -0.75}, "charges_of_unlike_sites_e": {"V1": 0.44, "V2": 0.49, "V3": 0.57}, "mean_basin_volumes_Å3": {"V": 11.6, "Cr": 14.0, "Zn": 15.6}}, "ground_state": {"method": "r²SCAN", "program": "our DFT code", "energy_above_hull_meV_per_atom": 43, "magnetic_order": "antiferromagnetic"}, "run_times": {"this_property": ["Our DFT code, r²SCAN single point with Bader charges (20 atoms, 338 k-points, spin-polarised): 65 s on 16 vCPUs (AMD EPYC)."]}}